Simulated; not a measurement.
{"formula": "KInI2", "space_group": "P4/mmm", "property": "orbital make-up of the electronic states", "method": {"name": "r²SCAN+rVV10, with Löwdin's projections of the states", "program": "our DFT code", "known_error": "In our tests on 61 crystals, our DFT code and VASP agreed within 0.05 eV on a centre and 1 point on a share nine times in ten, but another choice of orbitals often changes a share by 10 to 60% of itself, and typically moves a centre by 0.1 eV, or by 0.3 for an early metal's d and 0.7 for a metal's p."}, "notes": ["Our DFT code projects the states on free atoms' orbitals, made orthogonal by Löwdin's method, and our own script averages over energy, so counts and shares are approximate.", "A shell's centre is the mean energy of the middle 80% of its filled states, over all its element's atoms, and its marks are the means around their 10% and 90% points. Its count includes its share of the bonds, so a formally empty shell has one too.", "Energies are from the valence-band top, and states are counted down to −17 eV. A shell may have gaps between its marks, so its centre is a mean and needn't be a level. Weight in a distant band can pull a mark far out, and the centre too.", "The shares of the highest filled and the lowest empty state are means over any states that are degenerate with them. Those within 0.3 eV can differ, since a flatter band nearby can outweigh that state.", "The rest of the states lies in shells that aren't named, such as most elements' outer s, or in no orbital, as between the atoms. Most metals' empty p shells aren't projected on, so their neighbours' counts and shares take in part of that weight.", "These states are calculated without spin–orbit coupling, which would split I 5p and In 5p.", "The remaining notes are on the crystal's structure and ground state.", "The gap of a halide in r²SCAN+rVV10 is typically 25 to 35% too narrow, by our tests."], "values": {"filled_shells": {"K 3p": {"electrons_per_atom": 6.0, "centre_eV": -14.24, "lower_mark_eV": -14.3, "upper_mark_eV": -14.1}, "In 5s": {"electrons_per_atom": 1.9, "centre_eV": -3.48, "lower_mark_eV": -5.2, "upper_mark_eV": -0.8}, "In 5p": {"electrons_per_atom": 1.0, "centre_eV": null, "lower_mark_eV": null, "upper_mark_eV": -1.6}, "I 5p": {"electrons_per_atom": 5.5, "centre_eV": -2.7, "lower_mark_eV": -3.9, "upper_mark_eV": -1.8}}, "shares_within_0.3_eV_of_the_valence_band_top_percent": {"I 5p": 49, "In 5s": 45, "In 5p": 5, "the rest": 2}, "shares_within_0.3_eV_of_the_conduction_band_bottom_percent": {"In 5p": 83, "I 5p": 3, "In 5s": 1, "the rest": 14}, "shares_of_the_highest_filled_state_percent": {"I 5p": 52, "In 5s": 47, "the rest": 1}, "shares_of_the_lowest_empty_state_percent": {"In 5p": 85, "the rest": 15}}, "structure": {"cell": {"a": 4.908, "c": 6.939}, "sites": [["K", "1a", 0, 0, 0], ["In", "1d", 0.5, 0.5, 0.5], ["I", "1b", 0, 0, 0.5], ["I", "1c", 0.5, 0.5, 0]], "relaxed_in": "r²SCAN+rVV10", "starting_structure": "a calculated one from the Open Quantum Materials Database"}, "ground_state": {"method": "r²SCAN+rVV10", "program": "our DFT code", "energy_above_hull_meV_per_atom": 30, "magnetic_order": "none"}, "notes_on_the_results": {"notes": ["Part of In 5p lies far down, among the s bands, which pull its lower mark down to −12.8 eV, and can pull its centre too, which comes out at −4.11 eV, so neither is given as a value.", "The highest energy at which K 3p holds most of the states is −14.18 eV, and the next band begins 1.10 eV above that."]}, "run_times": {"this_property": ["Our DFT code, r²SCAN+rVV10 single point with density of states (4 atoms, 100 k-points, 1,152-point k-mesh for the density of states): 28 s on 4 vCPUs (Intel Xeon)."]}}